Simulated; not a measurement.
{"formula": "K3NaFe2O8", "space_group": "P-3m1", "property": "dielectric response", "method": {"name": "r²SCAN+U (U = 2.5 eV on Fe) finite displacements for the vibrations and the Born charges, by forces and Berry phases, and HSE06 perturbation theory for the electronic permittivity, at 0 K, in its magnetic order and averaged over that order's domains", "program": "dft", "known_error": "In our tests of this method on magnetic insulators in which HSE06 gave a value, most of them with a U, the electronic permittivity was typically 5% from the measured one (12 crystals, whose mean errors reached 10%), and the static one typically 7% (15, many measured at room temperature, whose mean errors reached 21%)."}, "notes": ["Perturbation theory here doesn't take r²SCAN with spin, so the electronic permittivity is HSE06's, on the same structure.", "The indices and the reflectance, at normal incidence, hold well below the gap and above the vibrations, and the polarisability is by Clausius and Mossotti's relation. A single permittivity is a mean over directions, and the single index and the reflectance follow from the mean electronic permittivity. The principal indices are listed lowest first, and the birefringence is their spread.", "Tensors have x along a and y in the plane of a and b, and a Born tensor is that of the atom at its site's listed position, with a row for each direction of the field. An element's sites are numbered in the structure's order.", "The listed frequencies are harmonic, at Γ and transverse, with each degenerate set given once. Stability away from Γ wasn't calculated.", "The remaining notes are on the crystal's structure and ground state.", "In our tests on oxides, the gap in r²SCAN with a U missed measured ones by 0.5 eV on average, and was about as often too wide as too narrow.", "r²SCAN+U can choose the wrong magnetic order, or give one to a crystal that really has none."], "caution": "Some of these results are doubtful; see the notes after them.", "values": {"static_permittivity": null, "electronic_permittivity": 2.83, "ionic_permittivity": null, "refractive_index": 1.68, "principal_refractive_indices": [1.681, 1.681, 1.687], "birefringence": 0.006, "reflectance_below_the_gap": 0.065, "electronic_polarisability_Å3_per_formula_unit": 19.5, "static_permittivity_tensor": null, "electronic_permittivity_tensor": [[2.83, 0, 0], [0, 2.83, 0], [0, 0, 2.85]], "born_charges_e": [{"site": "K1", "mean": 1.21, "tensor": [[1.36, 0, 0], [0, 1.36, 0], [0, 0, 0.92]]}, {"site": "K2", "mean": 1.2, "tensor": [[1.08, 0, 0], [0, 1.08, 0], [0, 0, 1.44]]}, {"site": "Na", "mean": 1.49, "tensor": [[1.51, 0, 0], [0, 1.51, 0], [0, 0, 1.44]]}, {"site": "Fe", "mean": 2.57, "tensor": [[2.53, 0, 0], [0, 2.53, 0], [0, 0, 2.64]]}, {"site": "O1", "mean": -1.13, "tensor": [[-0.58, 0, 0], [0, -0.58, 0], [0, 0, -2.23]]}, {"site": "O2", "mean": -1.33, "tensor": [[-1.8, 0.54, -0.5], [0.54, -1.18, 0.29], [-0.4, 0.23, -1.01]]}], "infrared_active_frequencies_cm-1": [31, 104, 130, 134, 159, 208, 233, 324, 337, 353, 849, 853, 921], "permittivity_that_each_adds": null, "other_optical_frequencies_cm-1": [60, 97, 102, 110, 113, 136, 163, 329, 341, 368, 839, 860, 931], "highest_polar_longitudinal_frequency_cm-1": 966}, "structure": {"cell": {"a": 5.77, "c": 7.485}, "sites": [["K", "1a", 0, 0, 0], ["K", "2d", "1/3", "2/3", 0.3407], ["Na", "1b", 0, 0, 0.5], ["Fe", "2d", "1/3", "2/3", 0.7776], ["O", "2d", "1/3", "2/3", 0.9933], ["O", "6i", 0.1798, 0.8202, 0.6971]], "relaxed_in": "r²SCAN+U (U = 2.5 eV on Fe)", "starting_structure": "a calculated one from the Materials Project"}, "ground_state": {"method": "r²SCAN+U", "program": "dft", "energy_above_hull_meV_per_atom": 88, "magnetic_order": "antiferromagnetic"}, "notes_on_the_results": {"notes": ["The static permittivity is too unsure to count as a result. It rests on a polar vibration so soft, at 31 cm⁻¹, that a small error in the forces would change it by more than a fifth. As calculated, the static permittivity would be 13.2 in the plane of a and b and 5.77 along c, with a mean of 10.7. The polar vibrations' mean frequency, weighted by what each adds and taken over inverse squares, is only roughly 41 cm⁻¹.", "The lowest optical vibration's kinetic energy is 58% O and 40% K, and the highest one's 72% O and 28% Fe.", "The structure's symmetry forbids piezoelectricity.", "For comparison, the crystal was relaxed again and calculated wholly in PBEsol, with a U of 3.5 eV on Fe. Its volume there is the same. Its gap on the k-mesh is then 1.65 eV. That gives a mean electronic permittivity of 3.23 and no firm static one, with the lowest vibration at 9 cm⁻¹. That relaxation, and any run in PBEsol with phonons or Berry phases, count in this record's times, but not in its values."]}, "run_times": {"this_property": ["r²SCAN+U finite-difference Γ-point phonons with their ground state (28 atoms, 36 k-points, spin-polarised): 6.9 min on 16 vCPUs (Intel Xeon).", "r²SCAN+U single point with Berry-phase polarisation, 27 runs (28 atoms, 60 k-points, spin-polarised): 17 to 96 s each on 16 vCPUs, summing to 24 min.", "HSE06 single point (28 atoms, 12 k-points, spin-polarised): 5.2 min on 16 vCPUs (Intel Xeon).", "HSE06 DFPT permittivity and Born charges with their ground state (28 atoms, 12 k-points, further k-points of its own for the field's response, spin-polarised): 9.1 min on 32 vCPUs (Intel Xeon).", "PBEsol+U single point, 2 runs (28 atoms, 24 k-points, spin-polarised): 18 to 21 s each on 4 vCPUs (AMD EPYC).", "PBEsol+U single point (28 atoms, 90 k-points, spin-polarised): 15 s on 16 vCPUs (AMD EPYC).", "PBEsol+U search for the lowest filling of the orbitals (28 atoms, 8 k-points, spin-polarised, light settings): 12 s on 4 vCPUs (AMD EPYC).", "PBEsol+U relaxation (28 atoms, 24 k-points, spin-polarised, 4 steps): 11 s on 16 vCPUs (AMD EPYC).", "PBEsol+U single point with band energies, 3 runs (28 atoms, 90 k-points, spin-polarised): from 17 s (bands at 15 k-points) to 30 s (bands at 74 k-points) on 16 vCPUs (AMD EPYC), summing to 71 s.", "PBEsol+U DFPT Γ-point phonons, permittivity and Born charges with their ground state (28 atoms, 36 k-points, further k-points of its own for the field's response, spin-polarised): 2.7 min on 16 vCPUs (Intel Xeon).", "Together these used 16 vCPU-hours."]}}